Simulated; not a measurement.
{"formula": "Nb3MoMn2", "space_group": "P4/mmm", "property": "plasma frequency and Fermi velocity", "method": {"name": "r²SCAN", "program": "The DFT code and BoltzTraP2 26.3.1", "known_error": "In our tests on 28 metals, its plasma frequencies missed the measured ones by 13% in the median and were mostly too high, most of all in the magnets Fe and FeSn, at 1.7 and 2.6 times the measured."}, "notes": ["BoltzTraP2 interpolated the bands from 306 irreducible k-points. The sums over the Fermi surface are at 300 K, without spin–orbit coupling. The plasma frequency is Drude's, unscreened. All electrons are taken to have one mean free path λ, which isn't calculated. Correlations that make electrons heavier are left out.", "These are the figures of the magnetic order that is given, and can change much with that order.", "The remaining notes are on the crystal's structure and ground state.", "r²SCAN can give a metal moments that are too large, or that the real one lacks, and can choose the wrong order."], "structure": {"cell": {"a": 3.185, "c": 9.373}, "sites": [["Nb", "1a", 0, 0, 0], ["Nb", "2g", 0, 0, 0.3325], ["Mo", "1d", 0.5, 0.5, 0.5], ["Mn", "2h", 0.5, 0.5, 0.16]], "relaxed_in": "r²SCAN", "starting_structure": "a calculated one from the Alexandria database"}, "values": {"plasma_frequency_eV": 3.67, "rms_fermi_velocity_1e5_m_per_s": 3.86, "resistivity_times_mean_free_path_1e-16_ohm_m2": 15.4, "lowest_plasma_frequency_eV": 1.87, "highest_plasma_frequency_eV": 4.29, "resistivity_times_mean_free_path_along_best_axis_1e-16_ohm_m2": 11.3, "resistivity_times_mean_free_path_along_worst_axis_1e-16_ohm_m2": 58.4}, "ground_state": {"method": "r²SCAN", "program": "dft", "energy_above_hull_meV_per_atom": 82, "magnetic_order": "antiferromagnetic"}, "notes_on_the_results": {"notes": ["The plasma frequency is 4.29 eV in the ab plane and 1.87 along c, with a root mean square of 3.67. On their own k-mesh, these sums have 0.55 states per eV and atom at the Fermi level.", "The resistivity times λ is 11.3 × 10⁻¹⁶ Ω m² in the ab plane and 58.4 along c, with a harmonic mean of 15.4."]}, "run_times": {"this_property": ["r²SCAN single point with band energies, 5 runs (12 atoms, 484 k-points, spin-polarised): from 19 s (bands at 57 k-points) to 49 s (bands at 320 k-points) on 16 vCPUs (AMD EPYC), summing to 3.0 min.", "BoltzTraP2, band interpolation and Boltzmann transport, 3 runs (12 atoms, 28 bands): from 6 s (57 irreducible k-points) to 7 s (306 irreducible k-points) on 4 vCPUs (AMD EPYC), summing to 19 s.", "Together these used 48 vCPU-minutes."]}}